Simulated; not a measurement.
{"material": "amorphous Hf₂P₂O₉ on GaN", "family": "amorphous insulators on GaN and silicon carbide", "design": {"channel": "GaN", "host": "P", "guest": "Hf", "share": 0.5, "nitrogen": 0}, "what": "one periodic stack of amorphous Hf₂P₂O₉ and GaN(0001), with two interfaces", "formula": "Ga120Hf16H18N120O81P16", "method": "Quenched from the melt with the learned potential PET-MAD, and partly relaxed in r²SCAN with the channel's inner planes held. The barriers use this stack's line-up, HSE06 edges for the channel, and dielectric-dependent PBE0 edges for the vibrating glass. The channel is two mirrored halves, whose backs are capped with hydrogen and face each other across a gap.", "check_against_measurements": {"summary": "Barriers for holes were compared with 18 photoemission values from three groups, mostly of simple oxides on GaN. A change of insulator within one group's values was 0.63 eV off, against 1.03 eV for predicting no change, but among the metal oxides alone it was hardly better than predicting no change. Barriers for electrons failed the same check (1.6 eV off, no better than no change), and oxynitrides, the interface's own dipole and the other properties are unchecked.", "properties": {"barrier for holes": {"bar": "missed, with an error in a change of 0.63 eV, where 0.5 was allowed and predicting no change gives 1.03", "least_change_taken_as_resolved": "0.65 eV"}}, "failed": {"barrier for electrons": "an error in a change of 1.63 eV, against a bar of 0.50 and 1.60 for predicting no change"}}, "known_limit": "Against 12 measured cases on GaN and SiC, ten of this method's conduction edges were within about 0.8 eV, as often high as low. MgO's was about 3 eV too low, and that of an oxide of Al and Ti 1.5 eV too high. So a change in the barrier for electrons between insulators was no better than predicting none.", "caveats": ["By our own rule, a cell is partly crystallised if its cations' strongest Bragg peak is over half a perfect crystal's. Glassy ones have 0.15 to 0.4 of it, and some lie between.", "The hybrid's gaps of these glasses can miss those of real films by about 2 eV either way. Silica's is 9.9 eV against a measured 8.9 (Afanas'ev and Stesmans, 2000), and MgO's barriers on GaN are 2.3 eV for holes and 0.1 for electrons, against a measured 1.2 and 2.8 (Supardan and colleagues, 2019)."], "against_photoemission": "This very pair wasn't compared. In the check's HfO₂ on GaN, the barrier for holes is 0.31 eV above the median of 2 series of measurements (whose values span 1.3 eV). This design may miss by another amount.", "quench_ps": 13.8, "partly_crystallised": false, "strongest_bragg_peak_of_the_cations": 0.232, "barriers_ev": {"electrons": 3.123, "holes": 2.043}, "r2scan_gap_at_one_k_point_ev": 1.814, "largest_force_left_ev_angstrom": 0.036, "structure_from_learned_potential": {"lattice_angstrom": [[9.567, 5.524, 0.0], [-9.567, 5.524, 0.0], [0.0, 0.0, 46.149]], "sites_fractional": [["Ga", 0.0039, 0.4963, 0.6114], ["Ga", 0.1685, 0.8373, 0.608], ["Ga", 0.0025, 0.0048, 0.6097], ["Ga", 0.168, 0.3327, 0.6089], ["Ga", 0.3328, 0.6628, 0.6092], ["Ga", 0.3401, 0.1734, 0.6054], ["Ga", 0.5029, 0.5013, 0.604], ["Ga", 0.6658, 0.8285, 0.6075], ["Ga", 0.4948, 0.9947, 0.6094], ["Ga", 0.6707, 0.3325, 0.606], ["Ga", 0.8334, 0.666, 0.6073], ["Ga", 0.8303, 0.1668, 0.6092], ["N", 0.166, 0.668, 0.5953], ["N", 0.3348, 0.0031, 0.5938], ["N", 0.169, 0.1668, 0.5941], ["N", 0.3337, 0.4961, 0.5936], ["N", 0.4996, 0.8308, 0.5949], ["N", 0.5069, 0.3372, 0.5916], ["N", 0.6692, 0.6665, 0.5921], ["N", 0.8325, 0.9989, 0.5955], ["N", 0.6601, 0.1607, 0.594], ["N", 0.8396, 0.5009, 0.5951], ["N", 0.0002, 0.8362, 0.5954], ["N", 0.0014, 0.3314, 0.5945], ["Ga", 0.166, 0.6662, 0.5527], ["Ga", 0.334, 0.0002, 0.5517], ["Ga", 0.1665, 0.1669, 0.5519], ["Ga", 0.3324, 0.4992, 0.5515], ["Ga", 0.4996, 0.8329, 0.5523], ["Ga", 0.5011, 0.3338, 0.5503], ["Ga", 0.6674, 0.667, 0.5507], ["Ga", 0.8335, 0.0003, 0.5526], ["Ga", 0.6654, 0.165, 0.5519], ["Ga", 0.8352, 0.5004, 0.5523], ["Ga", 0.0005, 0.8345, 0.5524], ["Ga", 0.0002, 0.3335, 0.5524], ["N", 0.0, 0.5, 0.5378], ["N", 0.1667, 0.8333, 0.5378], ["N", 0.0, 0.0, 0.5378], ["N", 0.1667, 0.3333, 0.5378], ["N", 0.3333, 0.6667, 0.5378], ["N", 0.3333, 0.1667, 0.5378], ["N", 0.5, 0.5, 0.5378], ["N", 0.6667, 0.8333, 0.5378], ["N", 0.5, 0.0, 0.5378], ["N", 0.6667, 0.3333, 0.5378], ["N", 0.8333, 0.6667, 0.5378], ["N", 0.8333, 0.1667, 0.5378], ["Ga", 0.0, 0.5, 0.4954], ["Ga", 0.1667, 0.8333, 0.4954], ["Ga", 0.0, 0.0, 0.4954], ["Ga", 0.1667, 0.3333, 0.4954], ["Ga", 0.3333, 0.6667, 0.4954], ["Ga", 0.3333, 0.1667, 0.4954], ["Ga", 0.5, 0.5, 0.4954], ["Ga", 0.6667, 0.8333, 0.4954], ["Ga", 0.5, 0.0, 0.4954], ["Ga", 0.6667, 0.3333, 0.4954], ["Ga", 0.8333, 0.6667, 0.4954], ["Ga", 0.8333, 0.1667, 0.4954], ["N", 0.1667, 0.6667, 0.4816], ["N", 0.3333, 1.0, 0.4816], ["N", 0.1667, 0.1667, 0.4816], ["N", 0.3333, 0.5, 0.4816], ["N", 0.5, 0.8333, 0.4816], ["N", 0.5, 0.3333, 0.4816], ["N", 0.6667, 0.6667, 0.4816], ["N", 0.8333, 1.0, 0.4816], ["N", 0.6667, 0.1667, 0.4816], ["N", 0.8333, 0.5, 0.4816], ["N", 0.0, 0.8333, 0.4816], ["N", 1.0, 0.3333, 0.4816], ["Ga", 0.1667, 0.6667, 0.4391], ["Ga", 0.3333, 1.0, 0.4391], ["Ga", 0.1667, 0.1667, 0.4391], ["Ga", 0.3333, 0.5, 0.4391], ["Ga", 0.5, 0.8333, 0.4391], ["Ga", 0.5, 0.3333, 0.4391], ["Ga", 0.6667, 0.6667, 0.4391], ["Ga", 0.8333, 1.0, 0.4391], ["Ga", 0.6667, 0.1667, 0.4391], ["Ga", 0.8333, 0.5, 0.4391], ["Ga", 0.0, 0.8333, 0.4391], ["Ga", 1.0, 0.3333, 0.4391], ["N", 0.0, 0.5, 0.4253], ["N", 0.1667, 0.8333, 0.4253], ["N", 0.0, 0.0, 0.4253], ["N", 0.1667, 0.3333, 0.4253], ["N", 0.3333, 0.6667, 0.4253], ["N", 0.3333, 0.1667, 0.4253], ["N", 0.5, 0.5, 0.4253], ["N", 0.6667, 0.8333, 0.4253], ["N", 0.5, 0.0, 0.4253], ["N", 0.6667, 0.3333, 0.4253], ["N", 0.8333, 0.6667, 0.4253], ["N", 0.8333, 0.1667, 0.4253], ["Ga", 0.0, 0.5, 0.3829], ["Ga", 0.1667, 0.8333, 0.3829], ["Ga", 0.0, 0.0, 0.3829], ["Ga", 0.1667, 0.3333, 0.3829], ["Ga", 0.3333, 0.6667, 0.3829], ["Ga", 0.3333, 0.1667, 0.3829], ["Ga", 0.5, 0.5, 0.3829], ["Ga", 0.6667, 0.8333, 0.3829], ["Ga", 0.5, 0.0, 0.3829], ["Ga", 0.6667, 0.3333, 0.3829], ["Ga", 0.8333, 0.6667, 0.3829], ["Ga", 0.8333, 0.1667, 0.3829], ["N", 0.1667, 0.6667, 0.369], ["N", 0.3333, 1.0, 0.369], ["N", 0.1667, 0.1667, 0.369], ["N", 0.3333, 0.5, 0.369], ["N", 0.5, 0.8333, 0.369], ["N", 0.5, 0.3333, 0.369], ["N", 0.6667, 0.6667, 0.369], ["N", 0.8333, 1.0, 0.369], ["N", 0.6667, 0.1667, 0.369], ["N", 0.8333, 0.5, 0.369], ["N", 0.0, 0.8333, 0.369], ["N", 1.0, 0.3333, 0.369], ["H", 0.3333, 1.0, 0.3469], ["H", 0.1667, 0.1667, 0.3469], ["H", 0.3333, 0.5, 0.3469], ["H", 0.5, 0.8333, 0.3469], ["H", 0.6667, 0.6667, 0.3469], ["H", 0.6667, 0.1667, 0.3469], ["H", 0.8333, 0.5, 0.3469], ["H", 0.0, 0.8333, 0.3469], ["H", 1.0, 0.3333, 0.3469], ["Ga", 0.9976, 0.5002, 0.0025], ["Ga", 0.1665, 0.8341, 0.0007], ["Ga", 0.9909, 0.9904, 0.9992], ["Ga", 0.1659, 0.3329, 0.9957], ["Ga", 0.3353, 0.6719, 0.9999], ["Ga", 0.3356, 0.1667, 0.9982], ["Ga", 0.5022, 0.5046, 0.9986], ["Ga", 0.6608, 0.8327, 0.0041], ["Ga", 0.5016, 0.0011, 0.0029], ["Ga", 0.6677, 0.3319, 0.0011], ["Ga", 0.8325, 0.6646, 0.0023], ["Ga", 0.8348, 0.1672, 0.0009], ["N", 0.1665, 0.6667, 0.0145], ["N", 0.333, 0.0024, 0.0138], ["N", 0.1629, 0.1633, 0.0099], ["N", 0.3321, 0.4989, 0.0115], ["N", 0.4933, 0.8342, 0.0169], ["N", 0.4997, 0.3352, 0.0128], ["N", 0.6666, 0.6652, 0.015], ["N", 0.8322, 0.9996, 0.0143], ["N", 0.6692, 0.1689, 0.0153], ["N", 0.8307, 0.4991, 0.0154], ["N", 0.9987, 0.8319, 0.0145], ["N", 0.006, 0.3356, 0.0138], ["Ga", 0.1674, 0.667, 0.0564], ["Ga", 0.3332, 0.0005, 0.0562], ["Ga", 0.1663, 0.1667, 0.0547], ["Ga", 0.3329, 0.4996, 0.055], ["Ga", 0.4983, 0.8331, 0.0578], ["Ga", 0.5, 0.3339, 0.0556], ["Ga", 0.6662, 0.6655, 0.0568], ["Ga", 0.8337, 0.0004, 0.0566], ["Ga", 0.6675, 0.1673, 0.0569], ["Ga", 0.833, 0.4998, 0.0572], ["Ga", 0.0001, 0.8333, 0.0566], ["Ga", 0.0019, 0.3338, 0.056], ["N", 0.0, 0.5, 0.0701], ["N", 0.1667, 0.8333, 0.0701], ["N", 0.0, 0.0, 0.0701], ["N", 0.1667, 0.3333, 0.0701], ["N", 0.3333, 0.6667, 0.0701], ["N", 0.3333, 0.1667, 0.0701], ["N", 0.5, 0.5, 0.0701], ["N", 0.6667, 0.8333, 0.0701], ["N", 0.5, 0.0, 0.0701], ["N", 0.6667, 0.3333, 0.0701], ["N", 0.8333, 0.6667, 0.0701], ["N", 0.8333, 0.1667, 0.0701], ["Ga", 0.0, 0.5, 0.1126], ["Ga", 0.1667, 0.8333, 0.1126], ["Ga", 0.0, 0.0, 0.1126], ["Ga", 0.1667, 0.3333, 0.1126], ["Ga", 0.3333, 0.6667, 0.1126], ["Ga", 0.3333, 0.1667, 0.1126], ["Ga", 0.5, 0.5, 0.1126], ["Ga", 0.6667, 0.8333, 0.1126], ["Ga", 0.5, 0.0, 0.1126], ["Ga", 0.6667, 0.3333, 0.1126], ["Ga", 0.8333, 0.6667, 0.1126], ["Ga", 0.8333, 0.1667, 0.1126], ["N", 0.1667, 0.6667, 0.1264], ["N", 0.3333, 1.0, 0.1264], ["N", 0.1667, 0.1667, 0.1264], ["N", 0.3333, 0.5, 0.1264], ["N", 0.5, 0.8333, 0.1264], ["N", 0.5, 0.3333, 0.1264], ["N", 0.6667, 0.6667, 0.1264], ["N", 0.8333, 1.0, 0.1264], ["N", 0.6667, 0.1667, 0.1264], ["N", 0.8333, 0.5, 0.1264], ["N", 0.0, 0.8333, 0.1264], ["N", 1.0, 0.3333, 0.1264], ["Ga", 0.1667, 0.6667, 0.1688], ["Ga", 0.3333, 1.0, 0.1688], ["Ga", 0.1667, 0.1667, 0.1688], ["Ga", 0.3333, 0.5, 0.1688], ["Ga", 0.5, 0.8333, 0.1688], ["Ga", 0.5, 0.3333, 0.1688], ["Ga", 0.6667, 0.6667, 0.1688], ["Ga", 0.8333, 1.0, 0.1688], ["Ga", 0.6667, 0.1667, 0.1688], ["Ga", 0.8333, 0.5, 0.1688], ["Ga", 0.0, 0.8333, 0.1688], ["Ga", 1.0, 0.3333, 0.1688], ["N", 0.0, 0.5, 0.1827], ["N", 0.1667, 0.8333, 0.1827], ["N", 0.0, 0.0, 0.1827], ["N", 0.1667, 0.3333, 0.1827], ["N", 0.3333, 0.6667, 0.1827], ["N", 0.3333, 0.1667, 0.1827], ["N", 0.5, 0.5, 0.1827], ["N", 0.6667, 0.8333, 0.1827], ["N", 0.5, 0.0, 0.1827], ["N", 0.6667, 0.3333, 0.1827], ["N", 0.8333, 0.6667, 0.1827], ["N", 0.8333, 0.1667, 0.1827], ["Ga", 0.0, 0.5, 0.2251], ["Ga", 0.1667, 0.8333, 0.2251], ["Ga", 0.0, 0.0, 0.2251], ["Ga", 0.1667, 0.3333, 0.2251], ["Ga", 0.3333, 0.6667, 0.2251], ["Ga", 0.3333, 0.1667, 0.2251], ["Ga", 0.5, 0.5, 0.2251], ["Ga", 0.6667, 0.8333, 0.2251], ["Ga", 0.5, 0.0, 0.2251], ["Ga", 0.6667, 0.3333, 0.2251], ["Ga", 0.8333, 0.6667, 0.2251], ["Ga", 0.8333, 0.1667, 0.2251], ["N", 0.1667, 0.6667, 0.239], ["N", 0.3333, 1.0, 0.239], ["N", 0.1667, 0.1667, 0.239], ["N", 0.3333, 0.5, 0.239], ["N", 0.5, 0.8333, 0.239], ["N", 0.5, 0.3333, 0.239], ["N", 0.6667, 0.6667, 0.239], ["N", 0.8333, 1.0, 0.239], ["N", 0.6667, 0.1667, 0.239], ["N", 0.8333, 0.5, 0.239], ["N", 0.0, 0.8333, 0.239], ["N", 1.0, 0.3333, 0.239], ["H", 0.3333, 1.0, 0.2611], ["H", 0.1667, 0.1667, 0.2611], ["H", 0.3333, 0.5, 0.2611], ["H", 0.5, 0.8333, 0.2611], ["H", 0.6667, 0.6667, 0.2611], ["H", 0.6667, 0.1667, 0.2611], ["H", 0.8333, 0.5, 0.2611], ["H", 0.0, 0.8333, 0.2611], ["H", 1.0, 0.3333, 0.2611], ["O", 0.3005, 0.6076, 0.6458], ["P", 0.5509, 0.0385, 0.8449], ["O", 0.8005, 0.1848, 0.6464], ["P", 0.5245, 0.3517, 0.6571], ["O", 0.234, 0.0685, 0.7471], ["Hf", 0.177, 0.5673, 0.6791], ["O", 0.3902, 0.6951, 0.8472], ["O", 0.1673, 0.3684, 0.7548], ["O", 0.8628, 0.1973, 0.9627], ["O", 0.3228, 0.5205, 0.9179], ["O", 0.9631, 0.98, 0.8278], ["O", 0.0136, 0.0411, 0.6495], ["P", 0.2574, 0.0808, 0.7796], ["O", 0.9175, 0.1875, 0.8102], ["O", 0.8079, 0.6737, 0.6471], ["O", 0.7195, 0.7637, 0.9276], ["P", 0.5381, 0.0225, 0.9314], ["P", 0.6801, 0.67, 0.6614], ["O", 0.6005, 0.4422, 0.8395], ["O", 0.1871, 0.8812, 0.6474], ["O", 0.5927, 0.9369, 0.8629], ["O", 0.0522, 0.4383, 0.8014], ["O", 0.9353, 0.7897, 0.914], ["O", 0.7258, 0.1935, 0.7141], ["O", 0.5581, 0.0088, 0.7494], ["O", 0.6411, 0.7692, 0.6462], ["O", 0.1552, 0.3017, 0.8953], ["O", 0.8426, 0.9469, 0.8791], ["Hf", 0.4967, 0.6999, 0.9348], ["O", 0.2351, 0.1154, 0.9124], ["O", 0.6527, 0.3465, 0.6463], ["O", 0.5768, 0.5806, 0.7884], ["O", 0.816, 0.3831, 0.8487], ["O", 0.5925, 0.7929, 0.9686], ["O", 0.9344, 0.2147, 0.8689], ["Hf", 0.8321, 0.0404, 0.8441], ["O", 0.4102, 0.5849, 0.7508], ["O", 0.3813, 0.063, 0.7869], ["O", 0.1924, 0.1661, 0.6889], ["O", 0.7332, 0.2425, 0.768], ["O", 0.3478, 0.0266, 0.6886], ["Hf", 0.6391, 0.4676, 0.9356], ["O", 0.8541, 0.6634, 0.8549], ["O", 0.9839, 0.191, 0.6878], ["O", 0.5168, 0.5167, 0.9576], ["O", 0.4403, 0.9431, 0.6483], ["O", 0.5041, 0.8798, 0.9202], ["P", 0.3673, 0.153, 0.9262], ["O", 0.1268, 0.9472, 0.7946], ["P", 0.0878, 0.1737, 0.6685], ["P", 0.0897, 0.3239, 0.8659], ["P", 0.9794, 0.9423, 0.7963], ["O", 0.0086, 0.4551, 0.7041], ["O", 0.1814, 0.3223, 0.9532], ["O", 0.0046, 0.4737, 0.6507], ["O", 0.9778, 0.5122, 0.9628], ["O", 0.8185, 0.6581, 0.96], ["O", 0.6817, 0.1093, 0.8254], ["Hf", 0.846, 0.3262, 0.9374], ["O", 0.6475, 0.5351, 0.8959], ["O", 0.9965, 0.06, 0.7766], ["O", 0.5128, 0.7698, 0.7883], ["O", 0.9304, 0.9229, 0.9605], ["Hf", 0.1422, 0.6648, 0.9412], ["O", 0.8666, 0.7927, 0.7915], ["O", 0.5548, 0.7161, 0.8876], ["O", 0.1613, 0.3057, 0.649], ["O", 0.5385, 0.1411, 0.8641], ["O", 0.5426, 0.5016, 0.6465], ["Hf", 0.1144, 0.2753, 0.7948], ["O", 0.2739, 0.4929, 0.7066], ["Hf", 0.4354, 0.9094, 0.7836], ["O", 0.2616, 0.7752, 0.686], ["O", 0.062, 0.4231, 0.9237], ["Hf", 0.739, 0.5971, 0.8136], ["Hf", 0.8742, 0.2903, 0.6824], ["O", 0.5394, 0.0279, 0.9642], ["P", 0.8615, 0.795, 0.9414], ["O", 0.658, 0.7747, 0.8403], ["Hf", 0.9795, 0.5756, 0.8689], ["P", 0.4616, 0.6138, 0.7833], ["P", 0.5358, 0.7667, 0.8582], ["Hf", 0.3565, 0.184, 0.713], ["O", 0.1008, 0.6804, 0.8375], ["O", 0.258, 0.7427, 0.7843], ["O", 0.5163, 0.3452, 0.6893], ["P", 0.2964, 0.4416, 0.7351], ["O", 0.1044, 0.6776, 0.901], ["O", 0.3143, 0.6699, 0.9594], ["O", 0.8159, 0.4948, 0.7966], ["O", 0.6704, 0.1445, 0.9191], ["O", 0.3837, 0.1865, 0.9591], ["O", 0.1615, 0.2991, 0.8405], ["Hf", 0.7747, 0.7491, 0.8828], ["P", 0.311, 0.9073, 0.6673], ["O", 0.3881, 0.2382, 0.6437], ["O", 0.4058, 0.0319, 0.9213], ["P", 0.6384, 0.1679, 0.7415], ["O", 0.3299, 0.5193, 0.8014], ["O", 0.1069, 0.47, 0.8637], ["P", 0.1834, 0.392, 0.9242], ["O", 0.6675, 0.658, 0.6927], ["O", 0.8069, 0.4357, 0.9043], ["O", 0.6987, 0.3536, 0.9608], ["O", 0.5018, 0.2856, 0.9128], ["O", 0.155, 0.8224, 0.9616], ["Hf", 0.8389, 0.3298, 0.8057], ["O", 0.2638, 0.21, 0.7931], ["Hf", 0.2099, 0.6154, 0.8175], ["O", 0.5293, 0.2114, 0.7367], ["O", 0.4243, 0.9381, 0.8279], ["O", 0.3644, 0.3533, 0.7333], ["Hf", 0.6452, 0.3627, 0.8717]]}, "structure_after_r2scan": {"lattice_angstrom": [[9.567, 5.524, 0.0], [-9.567, 5.524, 0.0], [0.0, 0.0, 46.149]], "sites_fractional": [["Ga", 0.0041, 0.4964, 0.6113], ["Ga", 0.1689, 0.8372, 0.608], ["Ga", 0.0026, 0.0047, 0.6094], ["Ga", 0.1675, 0.3321, 0.6088], ["Ga", 0.3326, 0.6623, 0.6089], ["Ga", 0.3398, 0.1729, 0.605], ["Ga", 0.503, 0.501, 0.6038], ["Ga", 0.6658, 0.8285, 0.6076], ["Ga", 0.4949, 0.9943, 0.6092], ["Ga", 0.6706, 0.3322, 0.6058], ["Ga", 0.8336, 0.6661, 0.6072], ["Ga", 0.8307, 0.1674, 0.6093], ["N", 0.1661, 0.668, 0.5951], ["N", 0.3351, 0.0029, 0.5937], ["N", 0.169, 0.1668, 0.594], ["N", 0.3335, 0.4955, 0.5936], ["N", 0.4998, 0.8307, 0.5949], ["N", 0.507, 0.3373, 0.5914], ["N", 0.6692, 0.6665, 0.5921], ["N", 0.8325, 0.999, 0.5956], ["N", 0.6603, 0.1608, 0.5941], ["N", 0.8393, 0.501, 0.595], ["N", 0.0005, 0.8362, 0.5954], ["N", 0.0016, 0.3316, 0.5944], ["Ga", 0.1659, 0.6662, 0.5527], ["Ga", 0.3341, 0.0002, 0.5516], ["Ga", 0.1664, 0.167, 0.5518], ["Ga", 0.3323, 0.499, 0.5515], ["Ga", 0.4997, 0.8329, 0.5523], ["Ga", 0.5012, 0.3339, 0.5502], ["Ga", 0.6674, 0.6672, 0.5507], ["Ga", 0.8333, 0.0003, 0.5526], ["Ga", 0.6654, 0.165, 0.5519], ["Ga", 0.8353, 0.5005, 0.5523], ["Ga", 0.0004, 0.8344, 0.5524], ["Ga", 0.0003, 0.3335, 0.5525], ["N", 0.0, 0.5, 0.5378], ["N", 0.1667, 0.8333, 0.5378], ["N", 0.0, 0.0, 0.5378], ["N", 0.1667, 0.3333, 0.5378], ["N", 0.3333, 0.6667, 0.5378], ["N", 0.3333, 0.1667, 0.5378], ["N", 0.5, 0.5, 0.5378], ["N", 0.6667, 0.8333, 0.5378], ["N", 0.5, 0.0, 0.5378], ["N", 0.6667, 0.3333, 0.5378], ["N", 0.8333, 0.6667, 0.5378], ["N", 0.8333, 0.1667, 0.5378], ["Ga", 0.0, 0.5, 0.4954], ["Ga", 0.1667, 0.8333, 0.4954], ["Ga", 0.0, 0.0, 0.4954], ["Ga", 0.1667, 0.3333, 0.4954], ["Ga", 0.3333, 0.6667, 0.4954], ["Ga", 0.3333, 0.1667, 0.4954], ["Ga", 0.5, 0.5, 0.4954], ["Ga", 0.6667, 0.8333, 0.4954], ["Ga", 0.5, 0.0, 0.4954], ["Ga", 0.6667, 0.3333, 0.4954], ["Ga", 0.8333, 0.6667, 0.4954], ["Ga", 0.8333, 0.1667, 0.4954], ["N", 0.1667, 0.6667, 0.4816], ["N", 0.3333, 1.0, 0.4816], ["N", 0.1667, 0.1667, 0.4816], ["N", 0.3333, 0.5, 0.4816], ["N", 0.5, 0.8333, 0.4816], ["N", 0.5, 0.3333, 0.4816], ["N", 0.6667, 0.6667, 0.4816], ["N", 0.8333, 1.0, 0.4816], ["N", 0.6667, 0.1667, 0.4816], ["N", 0.8333, 0.5, 0.4816], ["N", 0.0, 0.8333, 0.4816], ["N", 1.0, 0.3333, 0.4816], ["Ga", 0.1667, 0.6667, 0.4391], ["Ga", 0.3333, 1.0, 0.4391], ["Ga", 0.1667, 0.1667, 0.4391], ["Ga", 0.3333, 0.5, 0.4391], ["Ga", 0.5, 0.8333, 0.4391], ["Ga", 0.5, 0.3333, 0.4391], ["Ga", 0.6667, 0.6667, 0.4391], ["Ga", 0.8333, 1.0, 0.4391], ["Ga", 0.6667, 0.1667, 0.4391], ["Ga", 0.8333, 0.5, 0.4391], ["Ga", 0.0, 0.8333, 0.4391], ["Ga", 1.0, 0.3333, 0.4391], ["N", 0.0, 0.5, 0.4253], ["N", 0.1667, 0.8333, 0.4253], ["N", 0.0, 0.0, 0.4253], ["N", 0.1667, 0.3333, 0.4253], ["N", 0.3333, 0.6667, 0.4253], ["N", 0.3333, 0.1667, 0.4253], ["N", 0.5, 0.5, 0.4253], ["N", 0.6667, 0.8333, 0.4253], ["N", 0.5, 0.0, 0.4253], ["N", 0.6667, 0.3333, 0.4253], ["N", 0.8333, 0.6667, 0.4253], ["N", 0.8333, 0.1667, 0.4253], ["Ga", 0.0, 0.5, 0.3829], ["Ga", 0.1667, 0.8333, 0.3829], ["Ga", 0.0, 0.0, 0.3829], ["Ga", 0.1667, 0.3333, 0.3829], ["Ga", 0.3333, 0.6667, 0.3829], ["Ga", 0.3333, 0.1667, 0.3829], ["Ga", 0.5, 0.5, 0.3829], ["Ga", 0.6667, 0.8333, 0.3829], ["Ga", 0.5, 0.0, 0.3829], ["Ga", 0.6667, 0.3333, 0.3829], ["Ga", 0.8333, 0.6667, 0.3829], ["Ga", 0.8333, 0.1667, 0.3829], ["N", 0.1667, 0.6667, 0.369], ["N", 0.3333, 1.0, 0.369], ["N", 0.1667, 0.1667, 0.369], ["N", 0.3333, 0.5, 0.369], ["N", 0.5, 0.8333, 0.369], ["N", 0.5, 0.3333, 0.369], ["N", 0.6667, 0.6667, 0.369], ["N", 0.8333, 1.0, 0.369], ["N", 0.6667, 0.1667, 0.369], ["N", 0.8333, 0.5, 0.369], ["N", 0.0, 0.8333, 0.369], ["N", 1.0, 0.3333, 0.369], ["H", 0.3333, 1.0, 0.3469], ["H", 0.1667, 0.1667, 0.3469], ["H", 0.3333, 0.5, 0.3469], ["H", 0.5, 0.8333, 0.3469], ["H", 0.6667, 0.6667, 0.3469], ["H", 0.6667, 0.1667, 0.3469], ["H", 0.8333, 0.5, 0.3469], ["H", 0.0, 0.8333, 0.3469], ["H", 1.0, 0.3333, 0.3469], ["Ga", 0.9971, 0.5002, 0.002], ["Ga", 0.1661, 0.8338, 0.0003], ["Ga", 0.9907, 0.9909, 0.9989], ["Ga", 0.1658, 0.3333, 0.9954], ["Ga", 0.3341, 0.6711, 0.0002], ["Ga", 0.3353, 0.1668, 0.9981], ["Ga", 0.5018, 0.5044, 0.9983], ["Ga", 0.6606, 0.8331, 0.0037], ["Ga", 0.5013, 0.0012, 0.0028], ["Ga", 0.6671, 0.3321, 0.0006], ["Ga", 0.8324, 0.6651, 0.002], ["Ga", 0.8341, 0.1675, 0.0005], ["N", 0.1655, 0.6666, 0.0146], ["N", 0.3325, 0.0023, 0.0137], ["N", 0.1627, 0.1636, 0.0097], ["N", 0.3319, 0.4985, 0.0116], ["N", 0.4932, 0.8342, 0.0167], ["N", 0.4995, 0.3354, 0.0127], ["N", 0.6664, 0.6657, 0.0147], ["N", 0.8324, 0.0001, 0.0141], ["N", 0.6689, 0.1693, 0.0151], ["N", 0.8305, 0.4995, 0.0151], ["N", 0.9985, 0.8323, 0.0143], ["N", 0.0058, 0.3358, 0.0135], ["Ga", 0.167, 0.667, 0.0564], ["Ga", 0.333, 0.0004, 0.0561], ["Ga", 0.1661, 0.1667, 0.0547], ["Ga", 0.3328, 0.4993, 0.055], ["Ga", 0.4982, 0.8332, 0.0577], ["Ga", 0.5002, 0.334, 0.0555], ["Ga", 0.6662, 0.6656, 0.0566], ["Ga", 0.8337, 0.0006, 0.0564], ["Ga", 0.6675, 0.1675, 0.0568], ["Ga", 0.8328, 0.4998, 0.0569], ["Ga", 0.0, 0.8333, 0.0564], ["Ga", 0.0019, 0.3339, 0.0558], ["N", 0.0, 0.5, 0.0701], ["N", 0.1667, 0.8333, 0.0701], ["N", 0.0, 0.0, 0.0701], ["N", 0.1667, 0.3333, 0.0701], ["N", 0.3333, 0.6667, 0.0701], ["N", 0.3333, 0.1667, 0.0701], ["N", 0.5, 0.5, 0.0701], ["N", 0.6667, 0.8333, 0.0701], ["N", 0.5, 0.0, 0.0701], ["N", 0.6667, 0.3333, 0.0701], ["N", 0.8333, 0.6667, 0.0701], ["N", 0.8333, 0.1667, 0.0701], ["Ga", 0.0, 0.5, 0.1126], ["Ga", 0.1667, 0.8333, 0.1126], ["Ga", 0.0, 0.0, 0.1126], ["Ga", 0.1667, 0.3333, 0.1126], ["Ga", 0.3333, 0.6667, 0.1126], ["Ga", 0.3333, 0.1667, 0.1126], ["Ga", 0.5, 0.5, 0.1126], ["Ga", 0.6667, 0.8333, 0.1126], ["Ga", 0.5, 0.0, 0.1126], ["Ga", 0.6667, 0.3333, 0.1126], ["Ga", 0.8333, 0.6667, 0.1126], ["Ga", 0.8333, 0.1667, 0.1126], ["N", 0.1667, 0.6667, 0.1264], ["N", 0.3333, 1.0, 0.1264], ["N", 0.1667, 0.1667, 0.1264], ["N", 0.3333, 0.5, 0.1264], ["N", 0.5, 0.8333, 0.1264], ["N", 0.5, 0.3333, 0.1264], ["N", 0.6667, 0.6667, 0.1264], ["N", 0.8333, 1.0, 0.1264], ["N", 0.6667, 0.1667, 0.1264], ["N", 0.8333, 0.5, 0.1264], ["N", 0.0, 0.8333, 0.1264], ["N", 1.0, 0.3333, 0.1264], ["Ga", 0.1667, 0.6667, 0.1688], ["Ga", 0.3333, 1.0, 0.1688], ["Ga", 0.1667, 0.1667, 0.1688], ["Ga", 0.3333, 0.5, 0.1688], ["Ga", 0.5, 0.8333, 0.1688], ["Ga", 0.5, 0.3333, 0.1688], ["Ga", 0.6667, 0.6667, 0.1688], ["Ga", 0.8333, 1.0, 0.1688], ["Ga", 0.6667, 0.1667, 0.1688], ["Ga", 0.8333, 0.5, 0.1688], ["Ga", 0.0, 0.8333, 0.1688], ["Ga", 1.0, 0.3333, 0.1688], ["N", 0.0, 0.5, 0.1827], ["N", 0.1667, 0.8333, 0.1827], ["N", 0.0, 0.0, 0.1827], ["N", 0.1667, 0.3333, 0.1827], ["N", 0.3333, 0.6667, 0.1827], ["N", 0.3333, 0.1667, 0.1827], ["N", 0.5, 0.5, 0.1827], ["N", 0.6667, 0.8333, 0.1827], ["N", 0.5, 0.0, 0.1827], ["N", 0.6667, 0.3333, 0.1827], ["N", 0.8333, 0.6667, 0.1827], ["N", 0.8333, 0.1667, 0.1827], ["Ga", 0.0, 0.5, 0.2251], ["Ga", 0.1667, 0.8333, 0.2251], ["Ga", 0.0, 0.0, 0.2251], ["Ga", 0.1667, 0.3333, 0.2251], ["Ga", 0.3333, 0.6667, 0.2251], ["Ga", 0.3333, 0.1667, 0.2251], ["Ga", 0.5, 0.5, 0.2251], ["Ga", 0.6667, 0.8333, 0.2251], ["Ga", 0.5, 0.0, 0.2251], ["Ga", 0.6667, 0.3333, 0.2251], ["Ga", 0.8333, 0.6667, 0.2251], ["Ga", 0.8333, 0.1667, 0.2251], ["N", 0.1667, 0.6667, 0.239], ["N", 0.3333, 1.0, 0.239], ["N", 0.1667, 0.1667, 0.239], ["N", 0.3333, 0.5, 0.239], ["N", 0.5, 0.8333, 0.239], ["N", 0.5, 0.3333, 0.239], ["N", 0.6667, 0.6667, 0.239], ["N", 0.8333, 1.0, 0.239], ["N", 0.6667, 0.1667, 0.239], ["N", 0.8333, 0.5, 0.239], ["N", 0.0, 0.8333, 0.239], ["N", 1.0, 0.3333, 0.239], ["H", 0.3333, 1.0, 0.2611], ["H", 0.1667, 0.1667, 0.2611], ["H", 0.3333, 0.5, 0.2611], ["H", 0.5, 0.8333, 0.2611], ["H", 0.6667, 0.6667, 0.2611], ["H", 0.6667, 0.1667, 0.2611], ["H", 0.8333, 0.5, 0.2611], ["H", 0.0, 0.8333, 0.2611], ["H", 1.0, 0.3333, 0.2611], ["O", 0.3011, 0.6088, 0.6456], ["P", 0.5465, 0.0426, 0.8459], ["O", 0.8022, 0.1861, 0.6465], ["P", 0.5227, 0.3506, 0.6568], ["O", 0.2287, 0.0662, 0.746], ["Hf", 0.1784, 0.5668, 0.679], ["O", 0.3864, 0.6988, 0.847], ["O", 0.1674, 0.3674, 0.7544], ["O", 0.8577, 0.1975, 0.9623], ["O", 0.3191, 0.5251, 0.9175], ["O", 0.9648, 0.9794, 0.8271], ["O", 0.0133, 0.041, 0.6491], ["P", 0.2532, 0.0773, 0.7785], ["O", 0.9143, 0.1836, 0.8093], ["O", 0.8075, 0.6733, 0.647], ["O", 0.7186, 0.7634, 0.9275], ["P", 0.532, 0.0224, 0.9315], ["P", 0.6799, 0.6692, 0.6615], ["O", 0.5984, 0.4446, 0.8379], ["O", 0.1877, 0.8789, 0.6474], ["O", 0.5629, 0.9389, 0.8677], ["O", 0.0493, 0.4349, 0.8011], ["O", 0.9337, 0.7901, 0.9136], ["O", 0.7291, 0.1965, 0.7153], ["O", 0.5514, 0.0033, 0.7477], ["O", 0.6415, 0.7688, 0.6462], ["O", 0.1583, 0.3059, 0.8945], ["O", 0.845, 0.9505, 0.8794], ["Hf", 0.4971, 0.7014, 0.935], ["O", 0.2293, 0.1156, 0.9132], ["O", 0.6505, 0.3444, 0.646], ["O", 0.5773, 0.5824, 0.7882], ["O", 0.8135, 0.3876, 0.8487], ["O", 0.5967, 0.8015, 0.9679], ["O", 0.9346, 0.2175, 0.8684], ["Hf", 0.8348, 0.0394, 0.8435], ["O", 0.4107, 0.5832, 0.7505], ["O", 0.3767, 0.0588, 0.7852], ["O", 0.1938, 0.166, 0.6881], ["O", 0.7218, 0.23, 0.7697], ["O", 0.3489, 0.0266, 0.6882], ["Hf", 0.6391, 0.4692, 0.9346], ["O", 0.8491, 0.6653, 0.8541], ["O", 0.9822, 0.1868, 0.688], ["O", 0.5177, 0.5198, 0.9574], ["O", 0.4408, 0.9431, 0.6481], ["O", 0.4933, 0.8764, 0.9214], ["P", 0.3631, 0.1549, 0.9264], ["O", 0.1228, 0.943, 0.7931], ["P", 0.0866, 0.1725, 0.6684], ["P", 0.0894, 0.3255, 0.8653], ["P", 0.9774, 0.9405, 0.7954], ["O", 0.0113, 0.4531, 0.7041], ["O", 0.1802, 0.3246, 0.9526], ["O", 0.0057, 0.4753, 0.6507], ["O", 0.9784, 0.5112, 0.9623], ["O", 0.8189, 0.6591, 0.9599], ["O", 0.6871, 0.1109, 0.8296], ["Hf", 0.8418, 0.3247, 0.9366], ["O", 0.6429, 0.5369, 0.8951], ["O", 0.993, 0.0572, 0.7757], ["O", 0.5118, 0.77, 0.7871], ["O", 0.9313, 0.9239, 0.9601], ["Hf", 0.1431, 0.6629, 0.9408], ["O", 0.8632, 0.7913, 0.7909], ["O", 0.556, 0.7228, 0.8868], ["O", 0.1573, 0.3055, 0.649], ["O", 0.5264, 0.1491, 0.862], ["O", 0.5424, 0.5007, 0.6461], ["Hf", 0.1124, 0.2727, 0.7941], ["O", 0.2757, 0.4909, 0.7062], ["Hf", 0.431, 0.9049, 0.7823], ["O", 0.2638, 0.7747, 0.686], ["O", 0.0571, 0.4201, 0.9226], ["Hf", 0.7409, 0.5942, 0.8119], ["Hf", 0.8749, 0.2892, 0.6831], ["O", 0.5353, 0.0326, 0.9641], ["P", 0.8611, 0.7954, 0.9413], ["O", 0.6557, 0.8124, 0.8393], ["Hf", 0.9778, 0.5781, 0.8683], ["P", 0.4611, 0.6141, 0.783], ["P", 0.5301, 0.7817, 0.859], ["Hf", 0.3561, 0.1832, 0.7126], ["O", 0.0964, 0.6799, 0.8367], ["O", 0.2546, 0.7378, 0.7838], ["O", 0.5149, 0.3447, 0.6889], ["P", 0.2974, 0.4405, 0.7349], ["O", 0.1015, 0.6749, 0.9009], ["O", 0.3143, 0.6676, 0.9601], ["O", 0.8161, 0.4908, 0.7952], ["O", 0.6648, 0.1412, 0.9184], ["O", 0.382, 0.1886, 0.9592], ["O", 0.1596, 0.2986, 0.8399], ["Hf", 0.7745, 0.7532, 0.8828], ["P", 0.3119, 0.9063, 0.6673], ["O", 0.3864, 0.2376, 0.6433], ["O", 0.4018, 0.0341, 0.9209], ["P", 0.6345, 0.164, 0.7418], ["O", 0.3297, 0.52, 0.8012], ["O", 0.1068, 0.472, 0.8628], ["P", 0.1814, 0.3935, 0.9236], ["O", 0.6652, 0.6536, 0.6926], ["O", 0.799, 0.4362, 0.9047], ["O", 0.6972, 0.3548, 0.9604], ["O", 0.4957, 0.2878, 0.9127], ["O", 0.1541, 0.8193, 0.9613], ["Hf", 0.8363, 0.3261, 0.8061], ["O", 0.2604, 0.2063, 0.7922], ["Hf", 0.2061, 0.6125, 0.8173], ["O", 0.5285, 0.2109, 0.7364], ["O", 0.4323, 0.9452, 0.8258], ["O", 0.3652, 0.352, 0.7332], ["Hf", 0.6402, 0.3671, 0.8707]]}, "definitions": "The barrier for holes is the channel's valence edge less the insulator's, and that for electrons is the insulator's conduction edge less the channel's. By our own rule, the glass's valence edge passes over one filled level for every 20 anions, which in oxides usually puts it 0.2 to 0.7 eV under the highest, and with nitrogen can put it further. Its conduction edge passes over up to as many empty levels that are spread over fewer than ten atoms.", "run_times": ["r²SCAN and HSE06 on the channel's crystal (4 atoms): 11 s on 16 vCPUs (Intel Xeon).", "melt, quench and vibrations of the glass with PET-MAD, 6 runs (104 atoms): 1,494 to 1,848 s each on 4 vCPUs (AMD EPYC).", "r²SCAN relaxation of the glass in the DFT code, 6 runs (104 atoms): 165 to 645 s each on 16 vCPUs (AMD EPYC, Intel Xeon).", "levels of the glass in the DFT code, once with HSE06 and twice with dielectric-dependent PBE0, 6 runs (104 atoms): 415 to 674 s each on 16 vCPUs (AMD EPYC, Intel Xeon).", "melt and quench of the insulator on the channel with PET-MAD, 10 runs (281 atoms): 1,276 to 2,698 s each on 16 vCPUs (AMD EPYC).", "r²SCAN relaxation of the stack in the DFT code, 10 runs (371 atoms): 486 to 1,045 s each on 16 vCPUs (AMD EPYC, Intel Xeon)."]}